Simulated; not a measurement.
{"formula": "La4Rh4O11", "space_group": "Pm", "property": "spin–orbit splittings at the band edges", "method": {"name": "r²SCAN with spin–orbit coupling", "program": "dft", "known_error": "In our tests on 11 semiconductors with no atom heavier than tellurium, r²SCAN's split-off energies were typically 5% under the measured ones (in Carrier and Wei, arXiv:cond-mat/0403409), while its gaps are usually too narrow, and its spin splittings have had only one test against measurement (Sakano et al., arXiv:1205.3005)."}, "notes": ["The bands, and so the gap, were made self-consistent with spin–orbit coupling, with no atom moved.", "Coordinates of k are in the reciprocal axes of the conventional cell."], "caution": "Some of these results are doubtful; see the notes after them.", "structure": {"cell": {"a": 5.487, "b": 7.77, "c": 5.782, "beta": 90.21}, "sites": [["La", "1a", 0, 0, 0], ["La", "1a", 0.4714, 0, 0.5058], ["La", "1b", 0.4886, 0.5, 0.6335], ["La", "1b", 0.9536, 0.5, 0.1336], ["Rh", "2c", 0.4788, 0.2528, 0.0682], ["Rh", "2c", 0.9835, 0.27, 0.5689], ["O", "1a", 0.5805, 0, 0.0922], ["O", "1a", 0.9009, 0, 0.5873], ["O", "1b", 0.3724, 0.5, 0.045], ["O", "2c", 0.1744, 0.2097, 0.2678], ["O", "2c", 0.2871, 0.2079, 0.7674], ["O", "2c", 0.6696, 0.3021, 0.3718], ["O", "2c", 0.7833, 0.3051, 0.8653]], "relaxed_in": "r²SCAN", "starting_structure": "a calculated one from the Open Quantum Materials Database"}, "values": {"r²SCAN_gap_without_the_coupling_eV": 0.24, "r²SCAN_gap_with_the_coupling_eV": 0.24, "valence_top_at": "near k = (0.49, 0.49, −0.01)", "conduction_bottom_at": "near k = (0.48, 0.5, −0.29)", "valence_spin_splitting_meV": 23, "valence_spin_splitting_coefficient_α_eV_Å": 1.4, "conduction_spin_splitting_meV": 9}, "ground_state": {"method": "r²SCAN", "program": "dft", "energy_above_hull_meV_per_atom": 94, "magnetic_order": "none"}, "notes_on_the_results": {"notes": ["r²SCAN's gap with the coupling, 0.24 eV, is well under HSE06's with spin–orbit coupling, 0.48, which can make the spin splittings many times too large.", "Without the coupling, neither edge is a threefold level that lies clear of the other bands, so no split-off energy is given.", "Spins at the valence edge: the band's two branches lie 23 meV apart. The edge lies 0.015 Å⁻¹ from the zone-boundary point k = (0.5, 0.5, 0), where time reversal makes them meet, and 7.2 meV higher than the band there. Near that point they part by 2αk, with a linear coefficient α of 1.39 eV Å along [0 1 0] and next to nothing across it. The edge's offset is partly in a direction with less splitting, and parts the levels only as 0.008 Å⁻¹ would at the largest α. The spins keep mostly to one axis, roughly along [1 0 3]. Their component along it makes up 100% of their squared length, with each direction of k weighted by its splitting squared. Rashba's pattern makes up 53% of the spins' squared length, with the same weights.", "Spins at the conduction edge: the band's two branches lie 9.1 meV apart. The edge is a valley away from the k-points at which time reversal makes them meet, so it has no linear coefficient. Of such points the band comes nearest to the edge at the zone-boundary point k = (0.5, 0.5, −0.5), 15 meV higher, near which its branches part by 2αk, with α of 0.76 eV Å along [0 1 0] and next to nothing across it.", "The remaining notes are on the crystal's structure and ground state.", "In r²SCAN, a gap as narrow as this crystal's is often half the real one, or less."]}, "run_times": {"this_property": ["r²SCAN+SOC single point with band energies (19 atoms, 72 k-points, with a search for the band edges over many further k-points): 2.4 min on 16 vCPUs (Intel Xeon)."]}}